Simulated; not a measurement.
{"formula": "CeBr3", "space_group": "Cmcm", "property": "band gap", "method": {"name": "HSE06, without phonons or spin–orbit coupling", "program": "dft", "known_error": "We have no test on such magnets, and in our tests on 44 magnetic insulators of 3d metals HSE06 missed the measured gap by 0.7 eV on average."}, "notes": ["Coordinates of k are in the reciprocal axes of the conventional cell.", "The remaining notes are on the crystal's structure and ground state.", "r²SCAN leaves the 4f electron of trivalent Ce at the Fermi level, which can make an insulator a metal. A partly filled 4f shell has several states in r²SCAN, and a calculation can end in one that is up to 0.1 eV per atom above the lowest.", "r²SCAN+rVV10 can choose the wrong magnetic order, or give one to a crystal that really has none."], "caution": "The crystal's structure or ground state is in some doubt; see the notes after the results.", "structure": {"cell": {"a": 4.154, "b": 12.59, "c": 9.207}, "sites": [["Ce", "4c", 0, 0.2433, 0.25], ["Br", "4c", 0, 0.5785, 0.25], ["Br", "8f", 0, 0.1438, 0.564]], "relaxed_in": "r²SCAN+rVV10", "starting_structure": "a calculated one from the Open Quantum Materials Database"}, "values": {"band_gap_eV": 3.74, "gap_type": "indirect", "valence_top_at": "Γ", "conduction_bottom_at": "zone-boundary point k = (0, 1, 0)", "least_direct_gap_eV": 3.95, "least_direct_gap_at": "zone-boundary point k = (0, 1, 0)"}, "measured": ["Measured on CeBr3 (P63/m): optical gap 3.6 eV (film, lowest absorption peak)."], "ground_state": {"method": "r²SCAN+rVV10", "program": "dft", "energy_above_hull_meV_per_atom": 8, "band_gap_eV": 1.02, "magnetic_order": "antiferromagnetic", "kind_of_order_is_decided_in_this_method": false}, "notes_on_the_results": {"notes": ["HSE06 was started in more than one way, since it can stay in whichever state of an open shell it begins with.", "The run that is given began from a filling of the orbitals that a search in PBEsol+U had found, with a U on the d or f orbitals in its semilocal first stage alone.", "It ends 34 meV per atom below the state that HSE06 reaches from r²SCAN+rVV10's moments alone, on the same structure.", "Its orbitals have less symmetry than the structure, which wasn't relaxed in that state.", "A distortion would probably widen the gap, and an edge may lie at only some of the k-points that the structure makes equivalent.", "The remaining notes are on the crystal's structure and ground state.", "The crystal lies 8 meV per atom above another structure of this formula, one from the Materials Project in space group P6_3/m.", "The magnetic order is undecided, since the states that were compared may fill their orbitals differently.", "Relaxing the crystal in its magnetic order failed or led to another order, so its structure is not its own minimum."]}, "run_times": {"this_property": ["HSE06 single point with band energies, 2 runs (8 atoms, 45 k-points, bands at 8 k-points, spin-polarised): 6.0 to 9.8 min each on 16 vCPUs (Intel Xeon).", "PBEsol+U single point (8 atoms, 12 k-points, spin-polarised): 39 s on 4 vCPUs (Intel Xeon).", "PBEsol+U single point (8 atoms, 12 k-points, spin-polarised): 14 s on 16 vCPUs (Intel Xeon).", "PBEsol+U search for the lowest filling of the orbitals (8 atoms, 12 k-points, spin-polarised, light settings): 45 s on 4 vCPUs (Intel Xeon).", "Together these used 4.4 vCPU-hours."]}}